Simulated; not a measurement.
{"step": "Ni(Me-amd)* → Ni* + Me-amd*", "covered_by": "CH3*, 6 in the cell, or 5.2 a nm²", "abbreviations": {"Me-amd": "N,N'-dimethylacetamidinate, C4H9N2"}, "face": "NiSi₂(111)", "about": "Part of a network of reactions for the thermal atomic layer deposition of NiSi2 on itself. The slab was cut from the crystal at rev-vdW-DF2's lattice (a = 5.437 Å), and is 10.9 Å thick, with its lowest 50% of atoms held and Si outermost. In rev-vdW-DF2 it had the lowest surface energy of 18 endings of 9 low-index faces that aren't polar, each in its smallest cell, at chemical potentials midway between those of the film's equilibria with its two neighbouring solids. In rev-vdW-DF2's tests of this slab with Cl, CO and an adatom, a finer k-mesh than the energies' moved an energy of adsorption by up to 0.02 eV (2.5%), a wider cell (where the site was the same) by 0.009 eV (1.1%), and more held layers by 0.01 eV (1.2%), where the percentages are of those energies' mean size.", "method": "Plane-wave PAW DFT in our DFT code. rev-vdW-DF2 made the structures and vibrations, from starts that learned potentials proposed, and r²SCAN+rVV10, optB88-vdW and RPBE are single points on those structures. optB88-vdW is close kin to rev-vdW-DF2, so their agreement shows little. RPBE has no dispersion, so it binds large fragments too weakly, to the slab and to each other. A star marks what is adsorbed. Energies are electronic, with no zero-point energy unless they say so. PET-MAD ran with D3 dispersion. The slab is Ni36Si72, with its lowest 54 atoms held, in a cell of 1.15 nm² by 30 Å, with a dipole correction. Its k-mesh is 2×2 shifted for structures and 3×3 shifted for energies, which are extrapolated from a Gaussian smearing of 0.2 eV. Each energy had a search for lower electronic states. rev-vdW-DF2's also tested for a magnet, and the other methods have spin only where it found one. In a bond or a structure the slab's atoms are marked (s) and the layer's (l), and z is from the slab's highest atom under the layer alone. Atoms count as bonded within 1.22 times the sum of their covalent radii plus 0.1 Å, and hollows of different stacking aren't told apart. Wavenumbers are with the slab held still, so by the reduced mass the stretch of a bond to one of its atoms is too low, by up to about half where that atom is much the lighter. The layer is held still too, so the stretch of a heavy atom's bond to one of its light atoms can be several times too low. The layer's copies are spectators, and whatever the equation names is added to them. Every structure has that same count, which stay whole on the slab but are arranged anew, and its energy is taken against the layer alone, as its own search arranged it, which needn't be the lowest way. What is added can squeeze the spectators into the rest of a small cell, which can cost more than on a wide face at this coverage. Only a metal atom that is added, bare or in a complex, may bond to spectators, and not if one of its ligands is their like. Any other bond to one counts as another species, and so as another step. Whether such a layer would form, or last at a process's temperature, isn't tested here. Each reactant and product is at its lowest found, in a cell of its own with the whole layer.", "the_layer_alone_in_rev-vdW-DF2": {"copies_by_their_bonds": {"C to 1 Si": 6}}, "search": "The learned potential PET-MAD began 32 scans, tried tops in 80 further arrangements of the spectators, and refined the lowest. A further search put DFT's top on the clean face among the spectators. DFT tried only the lowest few paths, and a lower one may exist. Moves between sites, of the spectators too, are taken to be faster than the step.", "known_errors": ["Against 15 barriers of small molecules on Ru, Rh, Ir and NiAl, derived from measurements (three are those of functionals that match molecular beams, one of them RPBE), the mean absolute error was 0.41 eV (46% of the mean size) in rev-vdW-DF2, 0.50 (55%) in r²SCAN+rVV10, 0.35 (39%) in optB88-vdW and 0.16 (18%) in RPBE. On average rev-vdW-DF2 put the 7 from the gas 0.56 eV (77%) too low, the 5 splittings on the surface 0.29 eV (31%) too low and the 3 recombinations 0.28 eV (22%) too high. In rev-vdW-DF2, 29 differences between them of over 0.2 eV (0.87 on average) were 58% off, and 86% had the right sign. So rev-vdW-DF2 missed our pass mark (0.2 eV and 25%, with differences under 50% off and 85% right in sign). RPBE met it. Trends between faces are barely tested. No measured case had a halogen, a precursor or a large ligand, or was on Mo or a silicide.", "In all 26 whole reactions that were checked against tabulated enthalpies (of metal halides, carbonyls and RuO₄), all four methods put the way from the gaseous precursor to the film too far uphill, by a mean 1.6 to 1.9 eV a molecule (47% to 57% of the mean size). Their spread doesn't show this error, and how it's shared among the steps is unknown.", "That check is of clean faces. Among spectators only two values were checked, water's binding among O on Ru and CO's barrier to burning among O on Rh (with 0.44 of a layer, against the measured 0.5), and the mean absolute error was 0.18 eV (20% of the mean size) in rev-vdW-DF2, 0.33 (37%) in r²SCAN+rVV10, 0.18 (21%) in optB88-vdW and 0.27 (30%) in RPBE. These are too few for a pass.", "A lower arrangement may exist. A fragment that is no step's reactant has seldom had such a start.", "Of 161 random states and tops on covered faces, a search twice as long from another seed found one lower by over 0.1 eV for 29 (18%), by 1.12 eV at most, and only a higher one for 25. It found one for 1 of the 2 that had none.", "In 14 random cases with no spin in the narrower cells, VASP's r²SCAN+rVV10 gave the saddles' heights over their two ends within 0.008 eV of this program's on average (1.0% of their mean size), and 0.04 eV at worst."], "outcome": "The top is a saddle that was converged on DFT's forces, with a negative curvature along its mode. DFT relaxations from its two sides gave the structures before and after it. Those could stop at 0.05 eV/Å, so either may be a shelf and no true minimum.", "top_above_the_reactants_eV": {"covered": {"rev-vdW-DF2": 1.46, "r²SCAN+rVV10": 1.64, "optB88-vdW": 1.41, "RPBE": 1.55, "range": "0.23 eV, 15% of their mean size (0.23 eV without RPBE)"}, "clean": {"rev-vdW-DF2": 1.28, "r²SCAN+rVV10": 1.33, "optB88-vdW": 1.25, "RPBE": 1.29}}, "top_above_the_products_eV": {"covered": {"rev-vdW-DF2": 1.23, "r²SCAN+rVV10": 1.46, "optB88-vdW": 1.17, "RPBE": 1.13, "range": "0.33 eV, 26% of their mean size (0.29 eV without RPBE)"}, "clean": {"rev-vdW-DF2": 0.87, "r²SCAN+rVV10": 0.93, "optB88-vdW": 0.84, "RPBE": 0.81}}, "reaction_energy_eV": {"covered": {"rev-vdW-DF2": 0.23, "r²SCAN+rVV10": 0.18, "optB88-vdW": 0.24, "RPBE": 0.42, "range": "0.24 eV, 90% of their mean size (0.06 eV without RPBE)", "signs": "agree"}, "clean": {"rev-vdW-DF2": 0.41, "r²SCAN+rVV10": 0.39, "optB88-vdW": 0.41, "RPBE": 0.49}}, "rise_of_the_top_from_the_clean_face_eV": {"rev-vdW-DF2": 0.62, "r²SCAN+rVV10": 0.75, "optB88-vdW": 0.55, "RPBE": 1.27, "range": "0.72 eV, 90% of their mean size (0.20 eV without RPBE)", "signs": "agree"}, "rates": {"about": "By transition-state theory, at kT/h over the highest in free energy of the top and the two sides, with no tunnelling, diffusion or count of equivalent paths. Where two fragments meet, a constant is per site, and is to be multiplied by both coverages. The adsorbate's atoms vibrate harmonically on a rigid slab, with imaginary modes and those under 50 cm⁻¹ raised to that, which understates the entropy of what is loosely bound. They leave out the layer's own vibrations and the entropy of its arrangements.", "°C": [200, 300, 400], "forward": {"rev-vdW-DF2_zero_point_change_to_the_top_eV": -0.05, "rev-vdW-DF2_prefactor_over_the_top_at_300_°C_per_s": "3.9e+12", "log10_rate_constant_per_s": {"rev-vdW-DF2": [-2.5, 0.2, 2.1], "r²SCAN+rVV10": [-4.4, -1.4, 0.7], "optB88-vdW": [-1.9, 0.7, 2.5], "RPBE": [-3.4, -0.6, 1.4], "range": [2.5, 2.1, 1.8], "range_without_RPBE": [2.5, 2.1, 1.8]}}, "backward": {"rev-vdW-DF2_zero_point_change_to_the_top_eV": -0.05, "rev-vdW-DF2_prefactor_over_the_top_at_300_°C_per_s": "1.2e+13", "log10_rate_constant_per_s": {"rev-vdW-DF2": [0.4, 2.7, 4.3], "r²SCAN+rVV10": [-2.1, 0.6, 2.5], "optB88-vdW": [1.1, 3.2, 4.7], "RPBE": [1.5, 3.6, 5.0], "range": [3.6, 3.0, 2.5], "range_without_RPBE": [3.2, 2.6, 2.2]}}}, "in_rev-vdW-DF2": {"apart": {"Ni(Me-amd)*": "Ni to 3 Ni and 4 Si; N to 1 Si", "Ni*": "Ni to 3 Ni and 4 Si", "Me-amd*": "N to 1 Si (×2)"}, "along_the_path": {"before": {"eV_against_the_top_on_the_structures_mesh": -0.01, "parting_Ni1–N6_Å": 2.18, "bonded": "Ni to 3 Ni and 4 Si; N to 1 Si"}, "top": {"eV_against_the_top_on_the_structures_mesh": 0.0, "parting_Ni1–N6_Å": 2.38, "bonded": "Ni to 3 Ni and 4 Si; N to 1 Si"}, "after": {"eV_against_the_top_on_the_structures_mesh": -0.65, "parting_Ni1–N6_Å": 3.24, "bonded": "Ni to 3 Ni and 4 Si; N to 1 Si (×2)"}}, "at_the_top": {"bonds_to_the_slab_Å": {"Ni1–Si(s)": [2.17, 2.26, 2.29, 2.32], "Ni1–Ni(s)": [2.51, 2.55, 2.57], "N6–Si(s)": [1.88]}, "own_bonds_Å": {"C2–N6": 1.47, "N6–C7": 1.39, "C7–C8": 1.51, "C7–N12": 1.3, "N12–C13": 1.46}, "bader_charge_e": -1.03, "bader_charges_e": {"Ni1": -0.31, "C2": 0.31, "N6": -1.34, "C7": 1.0, "C8": 0.01, "N12": -1.12, "C13": 0.33}, "work_function_eV": {"the_layer_alone": 4.17, "with_it": 3.47}, "wavenumbers_cm-1": "20 84 95 130 142 153 168 204 209 217 223 239 268 296 329 417 522 557 594 792 944 999 1015 1066 1090 1104 1108 1149 1271 1346 1380 1403 1415 1417 1433 1441 1450 1461 1553 2885 2908 2938 2946 2970 3001 3019 3052 3068", "to_the_nearest_spectators_Å": ["H15–H(l) 2.26", "H4–H(l) 2.28", "N12–H(l) 2.30"], "structure_Å": "Ni1 0.00 0.00 0.45; C2 -2.01 -0.08 2.75; H3 -1.24 -0.66 3.29; H4 -2.78 0.25 3.47; H5 -2.46 -0.75 2.02; N6 -1.45 1.06 2.01; C7 -0.96 2.11 2.78; C8 -0.47 1.76 4.18; H9 -0.06 0.75 4.22; H10 -1.30 1.82 4.90; H11 0.30 2.47 4.50; N12 -0.95 3.31 2.30; C13 -0.51 4.40 3.17; H14 0.58 4.40 3.35; H15 -0.77 5.35 2.68; H16 -1.01 4.38 4.16; Si(s) -0.05 0.00 -1.72; Ni(s) -1.98 -1.08 -0.80; Ni(s) 1.90 -1.06 -0.82; Ni(s) 0.03 2.20 -0.84; Si(s) 1.99 1.18 0.22; Si(s) -0.02 -2.23 0.07; Si(s) -1.92 1.23 0.20; H(l) -1.18 7.55 2.41; H(l) -4.59 0.71 2.16; H(l) -3.11 4.09 2.40"}}, "doubts": ["Some of these results are doubtful; see the notes after them."], "notes_on_the_results": {"doubts": ["On a rigid slab the saddle has no imaginary mode, so its lowest one is left out of the rates."]}, "run_times": ["a search for a fragment's layers with the learned potential PET-MAD (180 atoms): 7,710 s on 16 vCPUs (AMD EPYC).", "anneals by molecular dynamics, and relaxations with a learned potential, and not DFT (132 atoms): 97 s on one shared H100.", "relaxations with a learned potential, and not DFT (132 atoms): 1 s on one shared H100.", "rev-vdW-DF2 relaxation of a slab in our DFT code, 4 runs (132 atoms): 87 to 125 s each on 16 vCPUs (AMD EPYC).", "rev-vdW-DF2 single point on a slab in our DFT code, with a search for lower electronic states, 4 runs (132 to 148 atoms): 112 to 575 s each on 16 vCPUs (AMD EPYC, Intel Xeon).", "a search for a fragment's poses with the learned potential PET-MAD (124 atoms): 2,072 s on 16 vCPUs (Intel Xeon).", "a search for a step's saddles with the learned potential PET-MAD, 3 runs (124 to 148 atoms): 2,158 to 4,112 s each on 16 vCPUs (Intel Xeon).", "a search for a fragment's poses among spectators with the learned potential PET-MAD (148 atoms): 766 s on 16 vCPUs (AMD EPYC).", "rev-vdW-DF2 search for a saddle and its ends in our DFT code, with the learned potential PET-MAD choosing the steps, 2 runs (148 atoms): 921 to 1,197 s each on 16 vCPUs (AMD EPYC, Intel Xeon).", "r²SCAN+rVV10 single point on a slab in our DFT code, with a search for lower electronic states, 2 runs (132 to 148 atoms): 218 to 295 s each on 16 vCPUs (AMD EPYC, Intel Xeon).", "optB88-vdW single point on a slab in our DFT code, with a search for lower electronic states, 2 runs (132 to 148 atoms): 100 to 144 s each on 16 vCPUs (Intel Xeon).", "RPBE single point on a slab in our DFT code, with a search for lower electronic states, 2 runs (132 to 148 atoms): 96 to 183 s each on 16 vCPUs (Intel Xeon).", "rev-vdW-DF2 force constants of an adsorbate by finite differences in our DFT code, 3 runs (148 atoms): 644 to 1,678 s each on 16 vCPUs (AMD EPYC, Intel Xeon)."]}